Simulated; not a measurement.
{"formula": "Ba3Sb2O", "space_group": "Pbam", "property": "point defect", "of": {"defect": "interstitial H"}, "method": {"name": "HSE06 supercell at one k-point, with the atoms held where r²SCAN+rVV10 left them after a search in PBEsol, and corrected for its size", "program": "VASP 6.6.1, with our DFT code for the band gap and the permittivities, and pydefect 0.10.1 for the correction"}, "notes": ["Charges from +1 to −1 were calculated, in a supercell of 48 atoms whose images lie 10.2 Å apart. There, at one mean-value k-point, away from Γ, VASP relaxed twelve defect structures with PBEsol, and then, with r²SCAN+rVV10, the best at each charge that the defect held. A relaxation stops, often at its first step in the second functional, once it is predicted to gain under 4 meV more in the first or 8 meV in the second, and that gain is counted. One that runs out of steps may have up to 50 meV left. The size correction (after Kumagai and Oba) uses a static permittivity of 15.3 to 17.3 by axis.", "Only its likeliest places were calculated, so a lower one may have been missed. Only the nearest neighbours are listed, so longer bonds may be left out.", "The remaining notes are on the crystal's structure and ground state.", "Without spin–orbit coupling, a narrow gap in r²SCAN+rVV10 of a compound of Sb, Te, Hg or Tl can be too wide as well as too narrow."], "caution": "Some of these results are doubtful; see the notes after them.", "structure": {"cell": {"a": 12.45, "b": 12.689, "c": 5.087}, "sites": [["Ba", "4g", 0.0289, 0.1734, 0], ["Ba", "4g", 0.1812, 0.5157, 0], ["Ba", "4h", 0.2445, 0.7391, 0.5], ["Sb", "4h", 0.0121, 0.3879, 0.5], ["Sb", "4h", 0.1121, 0.9785, 0.5], ["O", "4g", 0.2299, 0.1942, 0]], "relaxed_in": "r²SCAN+rVV10", "starting_structure": "a measured one from the Crystallography Open Database"}, "values": {"host_band_gap_eV": 0.95, "stable_charges": [1, 0, -1], "transition_levels": [{"charges": "+1/0", "above_valence_band_eV": null, "below_conduction_band_eV": null}, {"charges": "0/-1", "above_valence_band_eV": null, "below_conduction_band_eV": null}]}, "ground_state": {"method": "r²SCAN+rVV10", "program": "our DFT code", "energy_above_hull_meV_per_atom": 0, "magnetic_order": "none"}, "notes_on_the_results": {"notes": ["VASP then ran HSE06 on three of the defect's structures and on the perfect cell, with the atoms held. Those are the states that were stable in r²SCAN or might become so, and the hybrid hasn't tested any other charge. The valence-band top is the perfect cell's highest level, moved by r²SCAN's step from its k-point to the true top, and the gap of 1.0 eV is HSE06's by our DFT code. These values leave out spin–orbit coupling, which narrows the ground state's gap by 0.05 eV.", "A carrier is widely spread in the hybrid. In so small a cell its exchange with itself and the size correction then make its level too deep, so that isn't settled.", "As the Fermi level rises through the gap, the defect's charge goes from +1 to 0, then −1. (+1/0) isn't settled, and came out 0.85 eV above the valence-band top and 0.10 eV below the conduction-band bottom. (0/−1) isn't settled, and came out 0.93 eV above the valence-band top and 0.02 eV below the conduction-band bottom.", "Counting from the valence-band top, the study from r²SCAN+rVV10's energies, in the same gap, has (+1/0) at 0.68 eV; (0/−1) at 0.79 eV. That study's energy at a charge of 0 isn't plain r²SCAN's, whose self-interaction tends to spread a carrier. The trapped electron's energy is taken from its orbital, as calculated in the same structure without that carrier. Not all of that study's levels are settled.", "At a charge of +1, it has 1 O at 0.97 Å. At a charge of 0, with one unpaired electron and 59% of the atoms' spin on two Sb, it has 1 O at 0.97 Å. At a charge of −1, it has 1 Sb at 1.99 Å.", "At a charge of 0 a carrier has a wide orbital, which in so small a cell gains up to 0.08 eV too much by exchange with itself, so it may be bound that much less."], "on_the_method": {"known_error": "This sort of defect wasn't checked systematically, but donors' levels deeper than 0.1 eV were 0.3 eV from measured ones on average, and anion vacancies' 0.5 eV."}}, "run_times": {"this_property": ["Our DFT code, r²SCAN single point (24 atoms, 12 k-points): 23 s on 4 vCPUs (AMD EPYC).", "Our DFT code, r²SCAN single point (24 atoms, 72 k-points): 17 s on 16 vCPUs (AMD EPYC).", "Our DFT code, r²SCAN single point with band energies, 4 runs (24 atoms, 32 k-points): from 22 s (bands at 34 k-points) to 46 s (bands at 67 k-points) on 16 vCPUs (AMD EPYC), summing to 1.9 min.", "Our DFT code, HSE06 single point with band energies (24 atoms, 8 k-points, bands at 4 k-points): 3.8 min on 32 vCPUs (AMD EPYC).", "Our DFT code, r²SCAN single point with band energies (24 atoms, 32 k-points, bands at 4 k-points): 16 s on 16 vCPUs (AMD EPYC).", "Our DFT code, r²SCAN DFPT Γ-point phonons, permittivity and Born charges with their ground state (24 atoms, 72 k-points, further k-points of its own for the field's response): 7.5 min on 16 vCPUs (AMD EPYC).", "pydefect, finite-size charge corrections, 23 runs: 2 to 5 s each on 4 vCPUs, summing to 63 s.", "Its runs, timed or not, include those on the perfect crystal, and the semilocal search for the defect's structures."]}}